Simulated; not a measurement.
{"formula": "CaPtSi3", "space_group": "I4mm", "property": "vacancy", "of": {"defect": "Ca vacancy", "charge": 0}, "method": {"name": "r²SCAN supercell, relaxed in a fixed cell", "program": "dft", "known_error": "In 25 pure metals the vacancy's energy was 0.3 eV from the measured one on average and up to 1.1 eV off; no alloy or metallic compound was checked, and of magnetic compounds only two oxides, whose O vacancies were 0.3 and 0.9 eV too high."}, "notes": ["It is in a supercell of 50 atoms that repeats every 9.5 Å.", "In the compound the chemical potential of Ca is at most its element's, and wherever it is lower, the vacancy costs less by as much.", "The values leave out spin–orbit coupling."], "structure": {"cell": {"a": 4.23, "c": 9.825}, "sites": [["Ca", "2a", 0, 0, 0], ["Pt", "2a", 0, 0, 0.3581], ["Si", "2a", 0, 0, 0.6002], ["Si", "4b", 0, 0.5, 0.2408]], "relaxed_in": "r²SCAN", "starting_structure": "a calculated one from the Materials Project"}, "values": {"formation_energy_with_its_atom_put_in_its_element_eV": 3.38, "the_same_with_no_atom_moved_eV": 3.54, "element_as": "fcc Ca (space group Fm-3m)", "change_of_net_moment_muB": 0.0}, "ground_state": {"method": "r²SCAN", "program": "dft", "energy_above_hull_meV_per_atom": 12, "magnetic_order": "none"}, "notes_on_the_results": {"notes": ["Relaxing moves the nearest atoms: 12 Si by 0.06 Å inwards on average; 5 Pt by 0.03 Å outwards on average.", "A learned potential (PET-OMat) gave DFT its first guess, and found no other low minimum by pushing the atoms around this vacancy."]}, "run_times": {"this_property": ["The learned potential PET-OMat, relaxations of a supercell with a vacancy (49 atoms, 1 defect position): 39 s on 16 vCPUs (AMD EPYC).", "r²SCAN relaxation in a fixed cell, 2 runs (18 k-points, 4 steps): 2.9 min (49 atoms) and 2.9 min (50 atoms) on 16 vCPUs.", "r²SCAN single point, 4 runs (49 atoms): from 32 s (18 k-points) to 8.7 min (180 k-points) on 16 vCPUs, summing to 14 min.", "r²SCAN single point, 2 runs (5 atoms): 11 s (180 k-points) and 94 s (1,800 k-points) on 4 vCPUs (Intel Xeon).", "Together these used 5.6 vCPU-hours.", "Its runs, timed or not, include those on the perfect crystal, but not any shared ones behind its element's energy."]}}